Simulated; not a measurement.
{"series": "HI* → H* + I* on Mo(321)", "what_changes": "the layer that covers the face", "about": "These values are gathered from the members' own records, and the series may have further members that aren't given here. A pair of members is compared in the methods that have both. The methods disagree on it if two put it in opposite orders, each by more than any stated margin, and it's otherwise too close to tell if one is within that margin. Signs are counted likewise. A percentage is null where the mean size is within the margin. Agreement between methods doesn't show that they're right.", "quantities": [{"quantity": "the top above the free molecule, in eV", "methods_and_checks": ["Plane-wave PAW DFT. rev-vdW-DF2 made the structures and vibrations, from starts that learned potentials proposed, and r²SCAN+rVV10, optB88-vdW and RPBE are single points on those structures. optB88-vdW is close kin to rev-vdW-DF2, so their agreement shows little. RPBE has no dispersion, so it binds large fragments too weakly, to the slab and to each other. A star marks what is adsorbed. Energies are electronic, with no zero-point energy unless they say so. PET-MAD ran with D3 dispersion. A covered cell keeps its whole layer, and no barrier to getting through that is counted. Against 15 barriers of small molecules on Ru, Rh, Ir and NiAl, derived from measurements (three are those of functionals that match molecular beams, one of them RPBE), the mean absolute error was 0.41 eV (46% of the mean size) in rev-vdW-DF2, 0.50 (55%) in r²SCAN+rVV10, 0.35 (39%) in optB88-vdW and 0.16 (18%) in RPBE. On average rev-vdW-DF2 put the 7 from the gas 0.56 eV (77%) too low, the 5 splittings on the surface 0.29 eV (31%) too low and the 3 recombinations 0.28 eV (22%) too high. In rev-vdW-DF2, 29 differences between them of over 0.2 eV (0.87 on average) were 58% off, and 86% had the right sign. So rev-vdW-DF2 missed our pass mark (0.2 eV and 25%, with differences under 50% off and 85% right in sign). RPBE met it. Trends between faces are barely tested. No measured case had a halogen, a precursor or a large ligand, or was on Mo or a silicide. That check is of clean faces. Among spectators only two values were checked, water's binding among O on Ru and CO's barrier to burning among O on Rh (with 0.44 of a layer, against the measured 0.5), and the mean absolute error was 0.18 eV (20% of the mean size) in rev-vdW-DF2, 0.33 (37%) in r²SCAN+rVV10, 0.18 (21%) in optB88-vdW and 0.27 (30%) in RPBE. These are too few for a pass."], "members": [{"member": "none", "note": "The saddle's mode hardly changes the reacting I–H distance, so it's mainly another motion, such as a turn, a slide or an approach to the slab.", "rev-vdW-DF2": -0.85, "r²SCAN+rVV10": -0.96, "optB88-vdW": -0.85, "RPBE": -0.33}, {"member": "I*, 7 in the cell, or 6.3 a nm²", "note": "Its own record lists doubts.", "rev-vdW-DF2": -0.42, "r²SCAN+rVV10": -0.5, "optB88-vdW": -0.42, "RPBE": 0.35}], "agreement": {"margin": 0.05, "all methods but RPBE": {"on_each_member's_sign": {"agree": 2, "disagree": 0}, "on_each_pair's_order": {"agree": 1, "disagree": 0}}, "all methods": {"on_each_member's_sign": {"agree": 1, "disagree": 1}, "on_each_pair's_order": {"agree": 1, "disagree": 0}}, "r²SCAN+rVV10 against rev-vdW-DF2": {"on_each_member's_sign": {"agree": 2, "disagree": 0}, "on_each_pair's_order": {"agree": 1, "disagree": 0}, "mean_difference": -0.095, "mean_absolute_difference_as_percent_of_the_mean_size": 15.0, "mean_absolute_difference_in_changes_between_members_as_percent_of_their_mean_size": 7.0}, "optB88-vdW against rev-vdW-DF2": {"on_each_member's_sign": {"agree": 2, "disagree": 0}, "on_each_pair's_order": {"agree": 1, "disagree": 0}, "mean_difference": 0.0, "mean_absolute_difference_as_percent_of_the_mean_size": 0.0, "mean_absolute_difference_in_changes_between_members_as_percent_of_their_mean_size": 0.0}, "RPBE against rev-vdW-DF2": {"on_each_member's_sign": {"agree": 1, "disagree": 1}, "on_each_pair's_order": {"agree": 1, "disagree": 0}, "mean_difference": 0.645, "mean_absolute_difference_as_percent_of_the_mean_size": 101.6, "mean_absolute_difference_in_changes_between_members_as_percent_of_their_mean_size": 58.1}}}]}